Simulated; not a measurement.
{"formula": "Ag4Zn2Al3", "space_group": "C2/m", "property": "optical response and colour of a metal", "method": {"name": "r²SCAN", "program": "dft", "known_error": "In our tests on 21 metals, its reflectance near 633 nm missed the measured one by 4 percentage points in the median, but by 19 to 28 in copper, TiN and AuAl₂, and in an earlier test by 38 in VN."}, "notes": ["The spectrum is that of independent particles, without local fields or spin–orbit coupling. The free electrons' damping isn't calculated, but taken as 0.1 eV. The transitions between bands are smeared by 0.1 eV, and their lifetimes, which would smooth peaks and dips, are left out.", "A reflectance is a flat surface's at normal incidence, and the colour is that of its mirror reflection in daylight. They and ε are means over polarisations. The film is free-standing and has that mean ε, and the sunlight is AM1.5G. The sphere is far smaller than the wavelength, and a value for a range is a mean over photon energy. The dip is the lowest clear local minimum from 390 to 750 nm, and its place is only rough.", "r²SCAN puts the filled d bands of Ag too high, so any transitions from them begin too low, in a true metal by some tenths of an eV.", "The lowest plasmon is taken as the first energy at which ε₁ rises through zero with an ε₂ under 2, or under 5 if that zero is sharp. The strongest peak of energy loss can lie far higher. Over 8 eV ε₁ often grazes zero, so the plasmon can be many eV wide, and another zero could have counted. Its energy hasn't been tested against measurement."], "structure": {"cell": {"a": 9.02, "b": 2.951, "c": 11.254, "beta": 102.39}, "sites": [["Ag", "4i", 0.1199, 0, 0.4362], ["Ag", "4i", 0.3099, 0, 0.1092], ["Zn", "4i", 0.386, 0, 0.7799], ["Al", "2a", 0, 0, 0], ["Al", "4i", 0.3717, 0, 0.3459]], "relaxed_in": "r²SCAN", "starting_structure": "a calculated one from the Alexandria database"}, "values": {"unscreened_plasma_energy_of_free_electrons_eV": 6.47, "least_unscreened_plasma_energy_over_polarisations_eV": 6.24, "polarisation_of_plasmon_and_onset": "none, as they are those of the mean ε", "lowest_plasmon_eV": 11.03, "interband_onset_eV": null, "reflectance_percent": {"450 nm": 72, "550 nm": 71, "633 nm": 69, "650 nm": 69}, "permittivity_at_633_nm": {"ε1": -14, "ε2": 28}, "dip_in_reflectance": {"wavelength_nm": 650, "reflectance_percent": 69}, "interband_ε2": {"0.5 eV": 83, "0.75 eV": 62, "1 eV": 44, "1.25 eV": 37, "1.5 eV": 33, "2 eV": 27, "3 eV": 13, "5 eV": 2.7}, "plasmonic_quality_−ε1/ε2_at_633_nm": 0.51, "colour_CIELAB": {"L*": 87, "a*": 0, "b*": -1, "C*": 1}, "sunlight_absorbed_by_an_opaque_piece_percent": 26, "daylight_through_a_10_nm_film_percent": 15, "width_of_hyperbolic_range_eV": 0.0, "absorption_of_a_small_sphere_in_water_um2_per_um3": {"400 to 700 nm": 9.3, "700 to 1350 nm": 3.3}, "mean_interband_ε2_from_800_to_2500_nm": 50}, "ground_state": {"method": "r²SCAN", "program": "dft", "energy_above_hull_meV_per_atom": 38, "magnetic_order": "none"}, "notes_on_the_results": {"notes": ["The free electrons' plasma energy is 6.47 eV (6.6 at 8° from c, 6.5 along b and 6.2 nearly perpendicular to the bc plane). With the transitions between bands, the lowest plasmon lies at 11.03 eV, where the mean ε₁ rises through zero and ε₂, with the free electrons' part, is 1.4.", "The mean ε₂ of the transitions between bands is already over 1 at 0.3 eV, the lowest energy that is looked at, so no onset is given. A clear window, in which it stays under 1 just above the plasmon, is looked for only where the plasmon lies under 5 eV.", "At 633 nm, by axis, ε is −24 + 27i along b, −13 + 29i at 32° from a and −5.9 + 28i at 19° from c. Depending on the polarisation, the reflectance runs from 63 to 76%, a contrast of 13 points.", "The absorption of a small sphere of it in water has no strong, clear peak between 0.5 and 5 eV, but rises to 184 μm² per μm³ by 5 eV. The sphere's plasmon needs ε₁ near −3.5 and a small ε₂."]}, "run_times": {"this_property": ["r²SCAN single point with independent-particle optics (9 atoms, 450 k-points, 225-point k-mesh for the optics, 101 bands, k·p interpolation between the k-points): 1.8 min on 4 vCPUs (AMD EPYC)."]}}